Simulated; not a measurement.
{"formula": "La2Ni4Sn3Sb", "space_group": "P-4m2", "property": "relaxed structure and formation energy", "method": {"name": "r²SCAN", "program": "dft", "known_error": "On alloys and other crystals with few anions or none in our tests, it missed measured formation enthalpies by 0.05 eV per atom and volumes by 1.5% on average. Its competing phases and elements may have used any of our builds. Put on one zero, their energies agreed within 0.13 meV per atom in nine of ten, but about one magnetic run in fifty ended in another state."}, "notes": ["A learned potential took the relaxation's first steps, and DFT finished it. No distortion of lower symmetry was looked for, except any that an order of spins or orbitals brings, so the crystal may be unstable against one.", "The values with spin–orbit coupling rest on a further run, with no atom moved. All the others leave it out.", "The hull is built from a list of measured and predicted phases of these elements, in the same method. Most of those were relaxed by a learned potential and then loosely by DFT, which in a few left the potential's cell as it was.", "In our tests the cohesive energies of 22 transition metals missed by 0.4 eV per atom on average, and a compound carries its elements' errors in proportion.", "The states at the Fermi level are averaged over about 0.1 eV.", "A label such as Ni1 counts that element's sites, in the structure's order.", "Our list of phases has no other structure of this formula, so none was compared.", "r²SCAN puts grey tin, the reference for Sn, about 0.1 eV per atom too far below white tin, the metal (against the real difference in Mehl et al., arXiv:2010.07168). So a metal's formation energy can be about 0.1 eV too high for each Sn atom, as our fit to measured intermetallics also finds, with a wide scatter. That changes its energy above the hull only where elemental Sn is a competing phase."], "structure": {"cell": {"a": 4.495, "c": 10.065}, "sites": [["La", "2g", 0, 0.5, 0.2401], ["Ni", "1a", 0, 0, 0], ["Ni", "1b", 0.5, 0.5, 0], ["Ni", "2g", 0, 0.5, 0.6223], ["Sn", "1c", 0.5, 0.5, 0.5], ["Sn", "2g", 0, 0.5, 0.8766], ["Sb", "1d", 0, 0, 0.5]], "relaxed_in": "r²SCAN", "before_relaxation": {"source": "a calculated one from the Alexandria database", "space_group": "P-4m2", "cell": {"a": 4.527, "c": 10.11}, "sites": [["La", "2g", 0, 0.5, 0.2396], ["Ni", "1a", 0, 0, 0], ["Ni", "1b", 0.5, 0.5, 0], ["Ni", "2g", 0, 0.5, 0.623], ["Sn", "1c", 0.5, 0.5, 0.5], ["Sn", "2g", 0, 0.5, 0.8757], ["Sb", "1d", 0, 0, 0.5]]}}, "values": {"formation_energy_eV_per_atom": -0.594, "energy_above_hull_meV_per_atom": 55, "cohesive_energy_eV_per_atom": 4.47, "band_gap_eV": 0.0, "states_at_fermi_level_per_eV_per_atom": 0.58, "unenhanced_sommerfeld_coefficient_mJ_per_K2_per_mol_of_atoms": 1.37, "density_g_per_cm3": 8.09, "volume_Å3_per_atom": 20.34, "magnetic_order": "none", "formation_energy_with_spin_orbit_eV_per_atom": -0.594, "band_gap_with_spin_orbit_eV": 0.0, "states_at_fermi_level_with_spin_orbit_per_eV_per_atom": 0.58, "dimensions_of_bonding": 3, "is_polar": false, "nearest_neighbours_Å": {"Ni–Sb": 2.56, "Ni–Sn": 2.56, "La–Ni": 3.3}, "neighbours": {"La": "8 Ni (4 at 3.30 and 4 at 3.47 Å), 6 Sn (4 at 3.39 and 2 at 3.45 Å) and 2 Sb at 3.45 Å [1 more Sn at 3.66 Å]", "Ni1 and Ni2": "4 Sn at 2.57 Å, 4 Ni at 3.18 Å and 4 La at 3.30 Å", "Ni3": "3 Sn at 2.56 Å, 2 Sb at 2.56 Å and 4 La at 3.47 Å", "Sn1": "4 Ni at 2.56 Å, 4 Sb at 3.18 Å and 4 La at 3.45 Å", "Sn2": "5 Ni (1 at 2.56 and 4 at 2.57 Å) and 4 La at 3.39 Å [1 more La at 3.66 Å]", "Sb": "4 Ni at 2.56 Å, 4 Sn at 3.18 Å and 4 La at 3.45 Å"}, "lowest_mixture_of_other_formulas": [{"formula": "LaNi2Sn2", "space_group": "P2_1/m", "share_of_atoms": 0.5, "formation_energy_eV_per_atom": -0.578, "structure_is_from": "OQMD"}, {"formula": "Ni3Sn2", "space_group": "Pnma", "share_of_atoms": 0.25, "formation_energy_eV_per_atom": -0.215, "structure_is_from": "the Materials Project"}, {"formula": "LaSb", "space_group": "Fm-3m", "share_of_atoms": 0.2, "formation_energy_eV_per_atom": -1.534, "structure_is_from": "the Materials Project"}, {"formula": "Ni", "share_of_atoms": 0.05}], "energy_above_that_mixture_meV_per_atom": 55}, "notes_on_the_results": {"notes": ["The formation energy is relative to double hcp La, ferromagnetic fcc Ni, grey Sn and rhombohedral Sb.", "No lower state came from starting with parallel or opposed spins."]}, "run_times": {"relaxation_and_ground_state": ["The learned potential PET-OMat, first guess at the structure, which DFT may not use (10 atoms): 9 s on 4 vCPUs (AMD EPYC).", "r²SCAN single point, 12 runs (10 atoms): from 15 s (192 k-points, light settings) to 44 s (192 k-points, spin-polarised, light settings) on 4 vCPUs (AMD EPYC), summing to 5.5 min.", "r²SCAN single point, 2 runs (20 atoms, spin-polarised, light settings): 14 s (98 k-points) and 37 s (128 k-points) on 16 vCPUs (AMD EPYC).", "r²SCAN relaxation, 2 runs (10 atoms, 4 steps): 10 s (432 k-points) and 14 s (192 k-points) on 16 vCPUs (AMD EPYC).", "r²SCAN single point with band energies (10 atoms, 216 k-points, bands at 115 k-points): 14 s on 16 vCPUs (AMD EPYC).", "r²SCAN single point with density of states (10 atoms, 147 k-points, 1,176-point k-mesh for the density of states): 14 s on 16 vCPUs (AMD EPYC).", "r²SCAN+SOC single point with density of states (10 atoms, 147 k-points, 1,176-point k-mesh for the density of states): 42 s on 16 vCPUs (AMD EPYC).", "Together these used 61 vCPU-minutes."]}}